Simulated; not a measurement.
{"formula": "LaHfZrIr2", "space_group": "I-4m2", "property": "Bader charges", "method": {"name": "r²SCAN, with Bader's analysis of the density", "program": "our DFT code", "known_error": "In our tests on over 100 crystals, our DFT code's and VASP's mean charges of an element differed by 0.01 e in the median, and by about 0.3 e at most, in perchlorates, where our DFT code's match a calculation with all the electrons."}, "notes": ["A Bader charge is not an oxidation state: in a salt it's usually smaller, and in an alloy it also counts how the atoms share the space.", "Our own script averages the atoms' charges, and gives any maximum of the density on a bond between two like atoms of a non-metal or metalloid to those atoms.", "Electrons between the atoms, as in an electride, count as an atom's unless the density has a maximum there.", "The values leave out spin–orbit coupling."], "values": {"mean_charges_e": {"La": 1.47, "Hf": 1.42, "Zr": 1.44, "Ir": -2.16}, "mean_basin_volumes_Å3": {"La": 23.2, "Hf": 15.5, "Zr": 15.0, "Ir": 29.8}}, "structure": {"cell": {"a": 4.536, "c": 10.994}, "sites": [["La", "2a", 0, 0, 0], ["Hf", "2c", 0, 0.5, 0.25], ["Zr", "2d", 0, 0.5, 0.75], ["Ir", "4e", 0, 0, 0.3805]], "relaxed_in": "r²SCAN", "starting_structure": "a calculated one from the Alexandria database"}, "ground_state": {"method": "r²SCAN", "program": "our DFT code", "energy_above_hull_meV_per_atom": 1, "magnetic_order": "none"}, "run_times": {"this_property": ["Our DFT code, r²SCAN single point with Bader charges (5 atoms, 864 k-points): 25 s on 4 vCPUs (AMD EPYC)."]}}